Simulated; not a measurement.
{"formula": "BiSbTe3", "space_group": "P2/m", "property": "a dopant's or impurity's charge states, levels and formation energy", "of": {"defect": "P on Sb's site"}, "series": ["Guests on Sb's site in BiSbTe3 (P2/m)", "P on Sb's site in different crystals"], "results": {"r²SCAN+rVV10": {"method": {"name": "r²SCAN+rVV10 supercell at one k-point, searched from several starting structures in PBEsol, corrected for its size, and set against HSE06's band edges, with the energies of the states that are stable or nearly so from a larger supercell of 100 atoms at four k-points", "program": "VASP 6.6.1 for the supercells and the alignment of the band edges, and our DFT code for the host's permittivities, gap in HSE06 and competing phases, with our own scripts for the search, the relaxations and the size correction", "known_error": "As it's run here, against 16 measured levels of s and p elements on a site (12 in Si or Ge), this method was 0.09 eV off on average, or 7% of the gap (34% at worst), where guessing mid-gap is 31% off. That passed our mark. It gave no value for 2 more. For impurities of all sorts it missed our pass mark in Ge, since it lacked over a fifth of the levels and it often mistook the change from one guest to another: 29 levels were 24% of the gap off on average, and mostly too high. The tests of the method as it's run here weren't blind: the calculation, and our rules for which values count, were refined after results on those cases had been seen, though nothing was fitted to them. Formation energies were checked only for 8 interstitial 3d metals in Si, and were 0.43 eV (16%) from measured ones on average, and mostly too low.", "formation_energies": "They are VASP's, all lowered by 0.01 eV, which is our DFT code's difference from it on single points at a charge of 0, each with its own elements. That is because VASP's PAW files here are lighter."}, "values": {"host_band_gap_in_HSE06_eV": 0.6, "stable_charges": [0], "further_charges_may_be_stable": true, "transition_levels": [], "formation_energy_with_fermi_level_at_valence_band_top_eV": {"0": 0.67}, "formation_energy_with_fermi_level_in_mid_gap_eV": 0.67, "growth_for_these_energies": {"favours_the_defect": "most", "chemical_potentials_from_elements_at_0_K_eV": {"P": 0.0, "Sb": -0.33}, "in_equilibrium_with": ["elemental P", "elemental Te", "solid Sb₂Te₃ from the Materials Project"]}}, "bader_charges": {"method": "Bader's partition of r²SCAN+rVV10's density in our DFT code, on VASP's structures and spins, in units of e. They are usually much smaller than formal charges.", "by_the_cell's_charge": {"0": {"guest": -0.02, "atom_that_it_replaces": 0.6, "nearest_neighbours": [{"element": "Te", "count": 5, "mean_charge": -0.33, "in_the_perfect_crystal": -0.45}]}}}, "second_code": {"method": "Our DFT code repeated the stable states in r²SCAN+rVV10 as single points on VASP's structures and spins, with its own PAW files and its own energies of the elements. It then searched each for a lower electronic state, with the spin free and the atoms held. The structures, the band edges, any change in a larger supercell and any hydrogen-like estimate are taken from the first calculation, so those aren't checked.", "formation_energy_from_the_elements_in_mid_gap": {"VASP_eV": 1.01, "dft_eV": 1.0, "difference_as_percent": -1.1}, "search_by_charge": {"0": "It found no state more than 0.05 eV lower."}}}, "HSE06": {"method": {"name": "HSE06 supercell at one k-point, with the atoms relaxed from where r²SCAN+rVV10 left them after a search in PBEsol, and corrected for its size, with r²SCAN+rVV10's changes of energy in a larger supercell of 100 atoms at four k-points", "program": "Our DFT code, after the semilocal runs in VASP 6.6.1, with our own scripts for the search, the relaxations and the size correction", "known_error": "As it's run here, against 18 measured levels of s and p elements on a site (13 in Si or Ge), this method was 0.08 eV off on average, or 9% of the gap (36% at worst), and mostly too high, where guessing mid-gap is 32% off. That passed our mark. For impurities of all sorts it missed our pass mark in Ge, since it lacked over a fifth of the levels and it often mistook the change from one guest to another: 30 levels were 24% of the gap off on average, and mostly too high. The tests of the method as it's run here weren't blind: the calculation, and our rules for which values count, were refined after results on those cases had been seen, though nothing was fitted to them."}, "values": {"host_band_gap_eV": 0.63, "stable_charges": [0], "transition_levels": []}}, "DD-RSH-CAM": {"method": {"name": "DD-RSH-CAM supercell at one k-point, with the atoms relaxed from where r²SCAN+rVV10 left them after a search in PBEsol, and corrected for its size, with r²SCAN+rVV10's changes of energy in a larger supercell of 100 atoms at four k-points", "program": "Our DFT code, after the semilocal runs in VASP 6.6.1, with our own scripts for the search, the relaxations and the size correction", "known_error": "As it's run here, against 16 measured levels of s and p elements on a site (13 in Si or Ge), this method was 0.10 eV off on average, or 10% of the gap (42% at worst), and mostly too high, where guessing mid-gap is 31% off. That passed our mark. It gave no value for 2 more. For impurities of all sorts it missed our pass mark in Ge, since it lacked over a fifth of the levels and it often mistook the change from one guest to another: 30 levels were 23% of the gap off on average, and mostly too high. The tests of the method as it's run here weren't blind: the calculation, and our rules for which values count, were refined after results on those cases had been seen, though nothing was fitted to them."}, "values": {"host_band_gap_eV": 0.47, "stable_charges": [0], "transition_levels": []}}}, "agreement": "The functionals r²SCAN+rVV10, HSE06 and DD-RSH-CAM agree that this defect stays neutral, with no donor or acceptor level. Further charges may be stable in r²SCAN+rVV10. These results aren't independent: the hybrids start from r²SCAN+rVV10's structures and spins, or from each other's, and try no other charge, and r²SCAN+rVV10 takes HSE06's band edges.", "formation_energy_from_the_elements_in_mid_gap": {"about": "The guest comes from its element at 0 K, and any atom that it replaces returns to its own, so no compound limits their chemical potentials. The Fermi level is in the middle of HSE06's gap, and each method has its own lowest charge there. The elements have r²SCAN's structures and magnetic orders in each method, but for weak moments and moves worth under 0.05 eV, and any change that r²SCAN found in a larger supercell is added in each. Unless it's noted otherwise, the r²SCAN and rev-vdW-DF2 values are VASP's, shifted by our DFT code's difference from it on single points in r²SCAN. The HSE06 value comes from the same code and supercells as its levels, with no dispersion forces. The rev-vdW-DF2 value comes from single points in VASP on r²SCAN's structures and spins, at each charge within 0.5 eV of the lowest in r²SCAN. HSE06's and rev-vdW-DF2's formation energies haven't been checked against measurements.", "r²SCAN+rVV10": {"program": "VASP, shifted towards our DFT code", "charge": 0, "energy_eV": 1.0}, "HSE06": {"program": "our DFT code", "charge": 0, "energy_eV": 0.92, "by_charge_with_fermi_level_at_valence_band_top_eV": {"0": 0.92}}, "rev-vdW-DF2": {"program": "VASP, shifted towards our DFT code", "charge": 0, "energy_eV": 0.84}, "agreement": {"on_the_sign": "they agree", "spread_eV": 0.16, "spread_as_percent_of_the_mean_size": 17}}, "explaining_quantities": {"about": "These are for the first supercell, and the charges that came out stable, except those whose energy is only an estimate. Each functional relaxes from the last one's structure, and stops once it's predicted to gain under 8 meV more (16 in r²SCAN, after its first step), so distances may be a few hundredths of an Å off its own minimum, or still the last one's. One k-point can split bonds that should be equal, by as much as 6% for a soft centre in a narrow gap, and so a splitting of that size doesn't show a real distortion. A guest's move off its site may be false too. Orbitals are Kohn–Sham ones at the supercell's one k-point, which misses the band edges, and count from that functional's own valence-band top with no correction for the cell's charge, so they aren't transition levels. The nearest atoms needn't all be bonded.", "host_band_edges_on_r²SCAN+rVV10's_structure_with_the_mean_potentials_aligned": {"r²SCAN+rVV10": {"valence_band_top_eV": 0.0, "conduction_band_bottom_eV": 0.44}, "HSE06": {"valence_band_top_eV": -0.16, "conduction_band_bottom_eV": 0.44}}, "host_static_permittivity_in_r²SCAN_principal_values": [27.1, 157.0, 159.9], "r²SCAN+rVV10": {"moments_and_shares": "within VASP's atomic spheres", "nearest_atoms_of_the_replaced_atom_Å": {"Te": [2.98, 3.01, 3.02, 3.19, 3.2, 3.22]}, "by_charge": {"0": {"nearest_atoms_Å": {"Te": [2.64, 2.66, 2.67, 3.18, 3.19, 3.23]}, "guest_off_its_site_Å": 0.08, "largest_move_of_a_host_atom_Å": 0.31, "the_cell's_moment_μB": 0, "highest_filled_orbital": {"eV": -0.26, "percent_on_the_guest": 1}, "lowest_empty_orbital": {"eV": 0.58, "percent_on_the_guest": 4}}}}, "HSE06": {"moments_and_shares": "Hirshfeld's and Voronoi's, in our DFT code", "nearest_atoms_of_the_replaced_atom_Å": {"Te": [2.96, 2.99, 3.0, 3.18, 3.2, 3.21]}, "by_charge": {"0": {"nearest_atoms_Å": {"Te": [2.54, 2.56, 2.57, 3.43, 3.45, 3.48]}, "guest_off_its_site_Å": 0.35, "largest_move_of_a_host_atom_Å": 0.27, "the_cell's_moment_μB": 0, "highest_filled_orbital": {"eV": -0.23, "percent_on_the_guest": 2}, "lowest_empty_orbital": {"eV": 0.87, "percent_on_the_guest": 3}}}}, "DD-RSH-CAM": {"moments_and_shares": "Hirshfeld's and Voronoi's, in our DFT code", "nearest_atoms_of_the_replaced_atom_Å": {"Te": [2.97, 3.0, 3.01, 3.19, 3.2, 3.22]}, "by_charge": {"0": {"nearest_atoms_Å": {"Te": [2.55, 2.58, 2.59, 3.34, 3.36, 3.39]}, "guest_off_its_site_Å": 0.26, "largest_move_of_a_host_atom_Å": 0.31, "the_cell's_moment_μB": 0, "highest_filled_orbital": {"eV": -0.26, "percent_on_the_guest": 2}, "lowest_empty_orbital": {"eV": 0.68, "percent_on_the_guest": 4}}}}}, "structure": {"host": {"relaxed_in": "r²SCAN+rVV10", "relaxed_by": "our DFT code", "cell": {"a": 7.526, "b": 4.339, "c": 10.692, "beta": 103.61}, "sites": [["Bi", "2m", 0.3967, 0, 0.1951], ["Sb", "2n", 0.1013, 0.5, 0.8084], ["Te", "1a", 0, 0, 0], ["Te", "1e", 0.5, 0.5, 0], ["Te", "2m", 0.2064, 0, 0.646], ["Te", "2n", 0.2771, 0.5, 0.3604]], "starting_structure": "an ordered model of a disordered alloy, made by putting other elements into a structure from the Materials Project or the Crystallography Open Database and relaxing it with the learned potential PET-OMat"}, "defect_in_r²SCAN+rVV10": {"supercell_vectors_Å": [[-7.526, 8.678, 0.004], [5.016, 4.339, 10.388], [2.51, 8.678, -10.393]], "the_16_nearest_atoms_from_the_guest_by_charge_Å": {"0": [["Te", 1.08, -1.91, -1.47], ["Te", 1.08, 1.95, -1.46], ["Te", -2.2, 0.01, -1.51], ["Te", -1.19, -2.11, 2.05], ["Te", -1.18, 2.13, 2.06], ["Te", 2.48, 0.01, 2.07], ["Bi", -3.68, -2.18, 0.11], ["Sb", -0.05, 4.29, 0.13], ["Bi", -3.7, 2.19, 0.1], ["Sb", -0.03, -4.31, 0.14], ["Bi", 3.78, -2.12, 0.08], ["Bi", 3.8, 2.13, 0.09], ["Sb", -2.47, 0.01, 4.09], ["Bi", 1.27, 2.19, 4.12], ["Bi", 1.29, -2.14, 4.15], ["Te", 2.49, 0.02, -4.57]]}}}, "notes": {"on all the methods": ["Charges from +2 to −2 were calculated, in a supercell of 50 atoms whose images lie 11.5 Å apart. There, at one mean-value k-point, away from Γ, VASP relaxed 52 defect structures with PBEsol, and then, with r²SCAN+rVV10, the best at each charge that the defect held. A relaxation stops, often at its first step in the second functional, once it is predicted to gain under 4 meV more in the first or 8 meV in the second (16 after its first step), and that gain is counted. One that runs out of steps may have up to 50 meV left. The size correction (after Kumagai and Oba) uses a static permittivity of 27 to 160 by axis. Across a direct gap of only 0.47 eV that permittivity may be too large, and so the correction too small. It may also be unconverged. Of the structures in PBEsol, 16 began from random distortions, at charges of 0 and −2, and two of these came to no usable end. Where PBEsol left other forms near the best there, the lowest few were relaxed in r²SCAN+rVV10 too. Last, two in PBEsol began from the best structure of a nearby charge. That stage found no clearly lower state that is counted. Since the first supercell's size can decide between close structures, one more of them, at a charge of 0, was relaxed in r²SCAN+rVV10 in a larger one too. No clearly lower state came of that.", "An electron that might trap itself beside it wasn't sought.", "Only the nearest neighbours are listed, so longer bonds may be left out.", "Every value leaves out spin–orbit coupling, which in r²SCAN+rVV10 narrows the host's gap by 0.35 eV (78%).", "The host was relaxed with its symmetry kept. On a coarser k-mesh that both codes took, VASP's gap with the supercell's PAW files differs from our DFT code's in HSE06 by −0.069 eV (−11.4%), and in DD-RSH-CAM by −0.055 eV (−11.9%). The conduction-band bottom is set by our DFT code's gap, so depths below it from VASP's cells would change by as much against VASP's own.", "DD-RSH-CAM's share of exact exchange comes from the electronic permittivity in r²SCAN, and wasn't made self-consistent. Fitted to the screening in the random-phase approximation on r²SCAN's bands, its inverse range is 1.17 Å⁻¹.", "Spin–orbit coupling closes the host's gap in r²SCAN, or nearly does, and may invert its bands, so that gap's change may understate how far the edges move.", "The search can still miss a lower structure. In 91 settled defects of a random sample, twelve further random starting structures at each charge that they held lowered the least energy at some Fermi level by over 0.1 eV in 11, in r²SCAN's first supercell. The median of those falls was 0.4 eV (17% of the gap), and the largest 1.9 eV. Counting unstable charges too, 27 of 424 states fell by over 0.1 eV. This record's values include no such further random structures.", "To scale any error here, 0.1 eV is 17% of this crystal's gap in HSE06. The tests and other runs of ours that the methods' notes cite mostly used earlier builds of the programs."], "on r²SCAN+rVV10": ["Aligned by the mean electrostatic potential, HSE06's valence-band top lies 0.16 eV below r²SCAN+rVV10's, and its conduction-band bottom 0.01 eV above r²SCAN+rVV10's, whose gap is 0.44 eV with the supercell's settings. Unless it is said below, a deep level stays put while those edges move, so its depth changes by that edge's shift.", "With r²SCAN+rVV10, VASP also relaxed the states that are stable or nearly so in a larger supercell, of 100 atoms whose images lie 15.1 Å apart, and corrected them likewise. That changed their energies by −0.02 eV at 0. In that cell they and the perfect crystal were last relaxed with four k-points in place of one, which by itself changed their energies by up to 0.01 eV. The results include those changes, while the structures are the first cell's. Any other charge takes the change of the nearest one that was repeated. Counting from the valence-band top, the first cell alone gave no level in the gap.", "The defect is neutral at every Fermi level, with no level in the gap.", "At a charge of 0, it has 6 Te at 2.64 to 3.23 Å, where Sb had 6 Te at 2.99 to 3.21 Å.", "These energies put the crystal 2 meV per atom above its competing phases of other formulas, which is within the functional's error, so it is taken as level with them, which narrows the chemical potentials' range or fixes them.", "These further numbers aren't settled. A state at a charge of −2 isn't counted, since a carrier is too loosely held for this method to be trusted on its energy. If it is counted, then by r²SCAN+rVV10's own states, at 0 and −2, (0/−2) lies 0.02 eV below the conduction-band bottom. A carrier in a wide orbital is counted from its band edge there, and moves with it from r²SCAN to HSE06. The energy of so spread an electron depends on the cell. At its one k-point, the perfect crystal's lowest empty level lies 0.20 eV above the conduction-band bottom.", "The chemical potentials rest on energies at 0 K in r²SCAN+rVV10, by our DFT code, of the elements, the host and any competing phases, each relaxed within its symmetry and searched for lower magnetic states in small cells. Those phases were picked from lists of known and predicted crystals by earlier calculations and learned potentials' estimates, so one may have been missed. Unmeasured cells that seem to be only the host with a little of the guest weren't counted."], "on HSE06": ["Our DFT code then relaxed the perfect cell and two of the defect's structures in HSE06, on the same lattice but without dispersion forces. The perfect cell's atoms moved by up to 0.05 Å, which gained 0.05 eV, and the defect's structures were given the same moves beforehand. The valence-band top and the gap of 0.63 eV are HSE06's by our DFT code for the crystal's own cell, whose atoms were relaxed likewise, but on a k-mesh and with its symmetry kept. That widened the gap by 0.03 eV.", "At each structure's end our DFT code searched for a lower electronic state, with the net spin free. The atoms were held in that search, so it can miss a state that is lower only once they have moved. For the states that count it found none more than 0.03 eV lower.", "With r²SCAN+rVV10, VASP also relaxed the states that are stable or nearly so in a larger supercell, of 100 atoms whose images lie 15.1 Å apart, and corrected them likewise. That changed their energies by −0.02 eV at 0. In that cell they and the perfect crystal were last relaxed with four k-points in place of one, which by itself changed their energies by up to 0.01 eV. HSE06 wasn't run in that cell, and its energies at those charges are given the same changes. Any other charge takes the change of the nearest one that was repeated.", "The defect is neutral at every Fermi level, with no level found in the gap. No positive state was found to be stable in the gap. No negative state was found to be stable in the gap (though the crossing (0/−2) lies only 0.01 eV inside the conduction band).", "Counting from the valence-band top, the study from r²SCAN+rVV10's energies, in HSE06's gap of 0.60 eV on r²SCAN's structure, has no level in the gap.", "At a charge of 0, it has 3 Te at 2.54 to 2.57 Å, where Sb had 6 Te at 2.96 to 3.20 Å (of which 3 Te are now 3.43 to 3.48 Å away), and lies 0.4 Å off the site.", "At a charge of −2 it can rearrange, but the best such structure that was found misses being stable by 0.02 eV where it comes nearest: it has 3 Te at 2.46 to 3.01 Å, where Sb had 6 Te at 2.96 to 3.20 Å (of which 3 Te are now 3.42 to 3.49 Å away), and lies 0.4 Å off the site.", "The defect's own relaxation in HSE06 gained 0.11 eV at 0 and 0.04 eV at −2."], "on DD-RSH-CAM": ["Our DFT code then relaxed the perfect cell and two of the defect's structures in DD-RSH-CAM, on the same lattice but without dispersion forces. The perfect cell's atoms moved by up to 0.02 Å, which gained 0.00 eV, and the defect's structures were given the same moves beforehand. The valence-band top and the gap of 0.47 eV are DD-RSH-CAM's by our DFT code for the crystal's own cell, whose atoms were relaxed likewise, but on a k-mesh and with its symmetry kept. That widened the gap by 0.01 eV. DD-RSH-CAM's share of exact exchange falls from 100% at short range to 3% at long range, which is the inverse of the crystal's electronic permittivity, and is half way between at 0.4 Å.", "At each structure's end our DFT code searched for a lower electronic state, with the net spin free. The atoms were held in that search, so it can miss a state that is lower only once they have moved. For the states that count it found none more than 0.03 eV lower.", "With r²SCAN+rVV10, VASP also relaxed the states that are stable or nearly so in a larger supercell, of 100 atoms whose images lie 15.1 Å apart, and corrected them likewise. That changed their energies by −0.02 eV at 0. In that cell they and the perfect crystal were last relaxed with four k-points in place of one, which by itself changed their energies by up to 0.01 eV. DD-RSH-CAM wasn't run in that cell, and its energies at those charges are given the same changes. Any other charge takes the change of the nearest one that was repeated.", "The defect is neutral at every Fermi level, with no level found in the gap. No positive state was found to be stable in the gap. No negative state was found to be stable in the gap.", "Counting from the valence-band top, the study from r²SCAN+rVV10's energies, in HSE06's gap of 0.6 eV, has no level in the gap.", "At a charge of 0, it has 6 Te at 2.55 to 3.39 Å, where Sb had 6 Te at 2.98 to 3.21 Å, and lies 0.3 Å off the site.", "The defect's own relaxation in DD-RSH-CAM gained 0.06 eV at 0.", "These further numbers aren't settled. A state at a charge of −2 isn't counted, since a carrier is held only weakly or loosely, and a distortion that wasn't calculated might trap it. If it is counted, then by DD-RSH-CAM's own states, at 0 and −2, the uncounted state at a charge of −2 misses being stable by 0.10 eV. The energy of so spread an electron depends on the cell. At its one k-point, the perfect crystal's lowest empty level lies 0.25 eV above the conduction-band bottom, and the electron gains up to 0.06 eV by exchange with itself."]}, "run_times": ["HSE06 single point, with a search for lower states, in our DFT code (50 atoms): 13 s on one H100.", "HSE06 relaxation, with a search for lower states, in our DFT code, 3 runs (50 atoms): 161 to 644 s each on 8 vCPUs (AMD EPYC, Intel Xeon).", "HSE06 band edges of the host in our DFT code (10 atoms): 12 s on 16 vCPUs (AMD EPYC).", "HSE06 relaxation of the host's own cell in our DFT code (10 atoms): 47 s on 8 vCPUs (AMD EPYC).", "HSE06 band edges of the host in our DFT code (10 atoms): 24 s on 8 vCPUs (AMD EPYC).", "DD-RSH-CAM single point, with a search for lower states, in our DFT code (50 atoms): 219 s on 8 vCPUs (AMD EPYC).", "DD-RSH-CAM relaxation, with a search for lower states, in our DFT code, 3 runs (50 atoms): 155 to 446 s each on 8 vCPUs (AMD EPYC, Intel Xeon).", "DD-RSH-CAM band edges of the host in our DFT code (10 atoms): 14 s on 16 vCPUs (AMD EPYC).", "DD-RSH-CAM relaxation of the host's own cell in our DFT code (10 atoms): 58 s on 8 vCPUs (AMD EPYC).", "DD-RSH-CAM band edges of the host in our DFT code (10 atoms): 74 s on 8 vCPUs (Intel Xeon).", "HSE06 single point of a reference in our DFT code, 2 runs (2 to 4 atoms): 9 to 18 s each on 8 vCPUs (AMD EPYC).", "r²SCAN+rVV10 single point, with a search for lower states, in our DFT code, 2 runs (50 atoms): 51 to 138 s each on 8 vCPUs (AMD EPYC, Intel Xeon).", "r²SCAN+rVV10 single point of a reference in our DFT code, 2 runs (2 to 4 atoms): 6 s each on 8 vCPUs (Intel Xeon)."]}